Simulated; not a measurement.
{"material": "amorphous Ge₀.₇Si₀.₃O₂ on Ge₇Sn", "family": "amorphous insulators on silicon, germanium and other cubic channels", "design": {"channel": "Ge7Sn", "host": "Ge", "guest": "Si", "share": 0.3, "nitrogen": 0}, "what": "one periodic stack of amorphous Ge₀.₇Si₀.₃O₂ and Ge₇Sn(001), with two interfaces", "formula": "Sn12Ge111O116Si15", "method": "A stack is periodic, with two abrupt interfaces on Ge₇Sn(001), and has no native oxide, interlayer, hydrogen or fixed charge. The insulator has just enough extra anions to take the electrons of the faces' cut bonds. The channel is an unstrained, ordered cell of eight atoms, and not a random alloy. The insulator was melted and quenched between the faces by the learned potential PET-MAD, with every mass set to 25 u, under restraints that keep the channel whole, its back bonds free of anions, the anions apart and the film unpolarised. Then r²SCAN relaxed it for up to about eight steps at one k-point, with the channel's inner planes held, and lined up the two sides by the potentials at their atoms. The insulator's edges are medians over 6 cells of the glass alone, which PET-MAD quenched and r²SCAN relaxed. They are from PBE0 with 1/ε∞ of exact exchange, in one snapshot of PET-MAD's zero-point and 300 K vibrations. The channel's edges are HSE06's at r²SCAN's lattice, with the valence edge raised as spin–orbit coupling raises r²SCAN's. The code is our DFT code, but for the channel's lattice and spin–orbit shift and the glass's ε∞, which are VASP's.", "check_against_measurements": {"summary": "This method failed its check, against internal photoemission from one group on 12 channels and photoemission from seven groups on silicon. Between channels, a change in the insulator's conduction edge over the channel's valence edge was 0.68 eV off (root mean square), where 0.5 was allowed and predicting no change gives 0.70. A change of insulator was 0.69 eV off for electrons, against 0.64, and 0.87 for holes, against 0.92. Without silica, both were about twice as far off as predicting no change. Against internal photoemission, the conduction edges of insulators other than silica lay 0.5 eV too low on silicon, on average, and 0.5 eV too high on germanium. Barriers for holes were 0.7 eV too high on average, and Al₂O₃'s and HfO₂'s on silicon 0.9 to 2.3 eV too high. Nine of the alloy channels weren't compared, SiGe among them. The channel's gap, which the barrier for electrons subtracts, is unchecked, as are the density, the permittivity and the bonds.", "properties": {}}, "caveats": ["The potential feels no long-range field, and it sets where the ions near the interface end up, and so the interface's dipole. Melting eight pairs again in r²SCAN moved their mean barriers by up to 0.7 eV, and the standard errors leave that out.", "A stack has a gap if r²SCAN gives it over 0.3 eV at its one k-point. The others are averaged in, and the mean is unsound if they are the majority.", "By our own rule, a cell is partly crystallised if its cations' strongest Bragg peak is over half a perfect crystal's. Glassy ones have 0.15 to 0.4 of it, and some lie between.", "The hybrid's gaps of these glasses can miss those of real films by about 2 eV either way. Silica's is 9.9 eV against a measured 8.9 (Afanas'ev and Stesmans, 2000)."], "caution": "Some of these results are doubtful; see the notes after them.", "this_stack": {"electron_barrier_ev": 2.799, "hole_barrier_ev": 4.629, "r2scan_gap_at_one_k_point_ev": 0.128}, "mean_of_all_stacks": {"electron_barrier_ev": 2.435, "hole_barrier_ev": 4.993, "percent_with_a_gap": 50.0}, "partly_crystallised": false, "strongest_bragg_peak_of_the_cations": 0.179, "mean_atom_of_the_channel_faces": {"bonds_to_insulator_anions": 2.125, "bonds_to_insulator_cations": 0.0, "bonds_along_the_face": 0.0, "share_with_under_four_bonds": 0.0}, "largest_force_left_ev_angstrom": 0.048, "quench_ps": 13.8, "structure_from_learned_potential": {"lattice_angstrom": [[11.592, 0.0, 0.0], [0.0, 11.592, 0.0], [0.0, 0.0, 35.847]], "sites_fractional": [["Ge", 0.0287, 0.0016, 0.3973], ["Ge", 0.2027, 0.225, 0.4082], ["Ge", 0.9833, 0.4692, 0.4096], ["Ge", 0.2793, 0.7799, 0.3986], ["Ge", 0.4423, 1.0, 0.4251], ["Ge", 0.768, 0.2798, 0.4067], ["Ge", 0.5295, 0.5197, 0.4145], ["Ge", 0.7097, 0.7493, 0.4126], ["Ge", 0.111, 0.3663, 0.3644], ["Sn", 0.381, 0.1357, 0.3693], ["Ge", 0.147, 0.8841, 0.357], ["Sn", 0.3852, 0.6133, 0.3657], ["Ge", 0.6349, 0.3913, 0.3671], ["Sn", 0.8657, 0.119, 0.3656], ["Ge", 0.5998, 0.8866, 0.3686], ["Sn", 0.8781, 0.6413, 0.3731], ["Ge", 0.9952, 0.2469, 0.3227], ["Ge", 0.2625, 0.012, 0.321], ["Ge", 0.0082, 0.7556, 0.3249], ["Ge", 0.2418, 0.4909, 0.3256], ["Ge", 0.5125, 0.263, 0.3263], ["Ge", 0.737, 0.987, 0.3249], ["Ge", 0.506, 0.7524, 0.3238], ["Ge", 0.7568, 0.5101, 0.3255], ["Ge", 0.125, 0.125, 0.2843], ["Ge", 0.375, 0.375, 0.2843], ["Ge", 0.125, 0.625, 0.2843], ["Ge", 0.375, 0.875, 0.2843], ["Ge", 0.625, 0.125, 0.2843], ["Ge", 0.875, 0.375, 0.2843], ["Ge", 0.625, 0.625, 0.2843], ["Ge", 0.875, 0.875, 0.2843], ["Ge", 0.0041, 0.9959, 0.2452], ["Ge", 0.2459, 0.2541, 0.2452], ["Ge", 0.0041, 0.4959, 0.2452], ["Ge", 0.2459, 0.7541, 0.2452], ["Ge", 0.5041, 0.9959, 0.2452], ["Ge", 0.7459, 0.2541, 0.2452], ["Ge", 0.5041, 0.4959, 0.2452], ["Ge", 0.7459, 0.7541, 0.2452], ["Ge", 0.125, 0.375, 0.2034], ["Sn", 0.375, 0.125, 0.2034], ["Ge", 0.125, 0.875, 0.2034], ["Sn", 0.375, 0.625, 0.2034], ["Ge", 0.625, 0.375, 0.2034], ["Sn", 0.875, 0.125, 0.2034], ["Ge", 0.625, 0.875, 0.2034], ["Sn", 0.875, 0.625, 0.2034], ["Ge", 0.0041, 0.2541, 0.1617], ["Ge", 0.2459, 0.9959, 0.1617], ["Ge", 0.0041, 0.7541, 0.1617], ["Ge", 0.2459, 0.4959, 0.1617], ["Ge", 0.5041, 0.2541, 0.1617], ["Ge", 0.7459, 0.9959, 0.1617], ["Ge", 0.5041, 0.7541, 0.1617], ["Ge", 0.7459, 0.4959, 0.1617], ["Ge", 0.125, 0.125, 0.1226], ["Ge", 0.375, 0.375, 0.1226], ["Ge", 0.125, 0.625, 0.1226], ["Ge", 0.375, 0.875, 0.1226], ["Ge", 0.625, 0.125, 0.1226], ["Ge", 0.875, 0.375, 0.1226], ["Ge", 0.625, 0.625, 0.1226], ["Ge", 0.875, 0.875, 0.1226], ["Ge", 0.0069, 0.9987, 0.084], ["Ge", 0.2476, 0.2524, 0.0808], ["Ge", 0.0049, 0.5019, 0.0825], ["Ge", 0.245, 0.7522, 0.0829], ["Ge", 0.4986, 0.0043, 0.083], ["Ge", 0.7515, 0.2504, 0.0847], ["Ge", 0.5042, 0.4903, 0.081], ["Ge", 0.7541, 0.7494, 0.0836], ["Ge", 0.1208, 0.3787, 0.0406], ["Sn", 0.4057, 0.1591, 0.0364], ["Ge", 0.1346, 0.8906, 0.0426], ["Sn", 0.3738, 0.6236, 0.0401], ["Ge", 0.6379, 0.3641, 0.0409], ["Sn", 0.886, 0.1327, 0.0414], ["Ge", 0.6302, 0.8757, 0.0478], ["Sn", 0.9074, 0.6573, 0.0383], ["Ge", 0.9779, 0.2885, 0.9962], ["Ge", 0.2904, 0.9876, 0.005], ["Ge", 0.9938, 0.8323, 0.9906], ["Ge", 0.2336, 0.5038, 0.9977], ["Ge", 0.62, 0.2236, 0.9842], ["Ge", 0.7547, 0.9884, 0.0073], ["Ge", 0.4961, 0.7785, 0.0059], ["Ge", 0.7805, 0.4967, 0.0106], ["O", 0.1899, 0.1206, 0.5101], ["O", 0.17, 0.5461, 0.5494], ["O", 0.1649, 0.7009, 0.42], ["O", 0.9999, 0.9305, 0.7084], ["O", 0.7904, 0.7877, 0.7272], ["Si", 0.1248, 0.536, 0.9197], ["O", 0.1758, 0.5093, 0.733], ["O", 0.3534, 0.6209, 0.863], ["O", 0.3219, 0.3952, 0.9773], ["O", 0.7844, 0.1346, 0.8837], ["O", 0.5671, 0.6996, 0.7217], ["O", 0.8809, 0.4029, 0.9895], ["O", 0.3196, 0.7348, 0.566], ["O", 0.441, 0.4209, 0.9108], ["Ge", 0.303, 0.8487, 0.7125], ["O", 0.0825, 0.7413, 0.7419], ["O", 0.7344, 0.937, 0.5972], ["O", 0.1074, 0.8201, 0.5483], ["O", 0.9688, 0.7315, 0.6773], ["Si", 0.0569, 0.8067, 0.7022], ["O", 0.7547, 0.2849, 0.7373], ["Ge", 0.4558, 0.6044, 0.7288], ["O", 0.2847, 0.9194, 0.7543], ["O", 0.4044, 0.38, 0.6314], ["Ge", 0.2183, 0.581, 0.8447], ["Ge", 0.4253, 0.2244, 0.7323], ["O", 0.5842, 0.2548, 0.879], ["O", 0.0292, 0.4184, 0.5898], ["O", 0.2198, 0.2776, 0.6006], ["Si", 0.4422, 0.3911, 0.9547], ["Si", 0.9882, 0.9751, 0.8042], ["Si", 0.6683, 0.2806, 0.7729], ["O", 0.1112, 0.3225, 0.5265], ["Ge", 0.7901, 0.9103, 0.4877], ["O", 0.8767, 0.3702, 0.4271], ["O", 0.5263, 0.4918, 0.9718], ["O", 0.6431, 0.0713, 0.9838], ["O", 0.4337, 0.5452, 0.7725], ["O", 0.3557, 0.3134, 0.5114], ["O", 0.5696, 0.0231, 0.4511], ["O", 0.9991, 0.2538, 0.9486], ["Si", 0.619, 0.2628, 0.5412], ["O", 0.6481, 0.7992, 0.7893], ["Si", 0.0084, 0.787, 0.5794], ["O", 0.0189, 0.7096, 0.48], ["Ge", 0.8777, 0.2762, 0.7109], ["Si", 0.6565, 0.1191, 0.4689], ["O", 0.0555, 0.2839, 0.8751], ["Ge", 0.1965, 0.3366, 0.872], ["O", 0.3841, 0.8566, 0.4266], ["O", 0.1685, 0.9682, 0.8929], ["O", 0.3214, 0.6959, 0.7307], ["Ge", 0.3611, 0.764, 0.8802], ["O", 0.1716, 0.9014, 0.4699], ["Ge", 0.2472, 0.868, 0.5614], ["O", 0.7585, 0.8009, 0.4561], ["O", 0.2603, 0.6394, 0.4869], ["O", 0.6305, 0.3597, 0.6452], ["O", 0.8613, 0.9078, 0.9802], ["O", 0.0375, 0.1442, 0.5799], ["O", 0.3919, 0.8801, 0.9928], ["O", 0.623, 0.1589, 0.5109], ["O", 0.5388, 0.2277, 0.578], ["Ge", 0.6175, 0.6914, 0.8664], ["O", 0.6959, 0.9994, 0.8276], ["O", 0.7348, 0.2917, 0.567], ["O", 0.733, 0.7452, 0.6511], ["O", 0.2876, 0.839, 0.8457], ["O", 0.422, 0.8795, 0.6862], ["Si", 0.9493, 0.03, 0.6815], ["Ge", 0.516, 0.4581, 0.6504], ["O", 0.4197, 0.5415, 0.5323], ["O", 0.2911, 0.8005, 0.9222], ["O", 0.5978, 0.9449, 0.7287], ["Ge", 0.6939, 0.6395, 0.6181], ["Ge", 0.2923, 0.6203, 0.5347], ["O", 0.4556, 0.1002, 0.7013], ["O", 0.2236, 0.9969, 0.9609], ["O", 0.9286, 0.087, 0.8236], ["O", 0.8543, 0.3311, 0.6656], ["Ge", 0.4527, 0.3256, 0.8735], ["O", 0.0188, 0.5036, 0.6663], ["Ge", 0.6561, 0.2588, 0.6092], ["Ge", 0.61, 0.6016, 0.9504], ["O", 0.7776, 0.0496, 0.47], ["O", 0.4643, 0.4589, 0.4545], ["O", 0.9938, 0.4884, 0.9216], ["Si", 0.1927, 0.941, 0.8493], ["Ge", 0.2611, 0.0045, 0.4902], ["Ge", 0.6488, 0.8112, 0.7415], ["O", 0.9704, 0.8979, 0.4283], ["O", 0.8074, 0.5355, 0.6177], ["O", 0.7434, 0.7722, 0.8575], ["O", 0.8789, 0.7818, 0.5641], ["O", 0.201, 0.4351, 0.8344], ["O", 0.5528, 0.2069, 0.765], ["Ge", 0.1325, 0.629, 0.4615], ["O", 0.0521, 0.073, 0.6533], ["Ge", 0.0854, 0.0273, 0.608], ["Si", 0.7489, 0.8334, 0.5673], ["O", 0.5499, 0.7349, 0.9616], ["Ge", 0.87, 0.4792, 0.6587], ["O", 0.208, 0.4262, 0.9114], ["O", 0.0394, 0.6599, 0.5968], ["Ge", 0.8234, 0.7079, 0.688], ["Si", 0.7225, 0.0062, 0.636], ["Si", 0.5199, 0.9822, 0.6927], ["Ge", 0.452, 0.4264, 0.5022], ["Ge", 0.9637, 0.3442, 0.9101], ["O", 0.3202, 0.2491, 0.8728], ["Ge", 0.5346, 0.4897, 0.8049], ["O", 0.7375, 0.2348, 0.8099], ["O", 0.009, 0.8953, 0.6084], ["O", 0.2257, 0.9738, 0.5965], ["O", 0.1659, 0.5836, 0.9606], ["O", 0.1129, 0.1067, 0.4218], ["O", 0.8039, 0.5588, 0.695], ["Ge", 0.7508, 0.8631, 0.8182], ["Si", 0.1892, 0.8967, 0.9312], ["Ge", 0.1863, 0.641, 0.7547], ["O", 0.5839, 0.3791, 0.5189], ["Si", 0.1071, 0.5385, 0.59], ["O", 0.0698, 0.9016, 0.8323], ["Ge", 0.0951, 0.4272, 0.7009], ["O", 0.1995, 0.3461, 0.6774], ["O", 0.0715, 0.4964, 0.4497], ["O", 0.5089, 0.7906, 0.8789], ["O", 0.2434, 0.0459, 0.8241], ["O", 0.8831, 0.884, 0.7949], ["Ge", 0.0288, 0.8579, 0.4718], ["O", 0.0732, 0.0262, 0.7717], ["O", 0.0725, 0.8323, 0.9477], ["O", 0.4607, 0.4999, 0.6945], ["O", 0.7418, 0.5838, 0.9718], ["O", 0.2132, 0.3, 0.4508], ["O", 0.5574, 0.583, 0.6271], ["O", 0.3489, 0.0705, 0.4578], ["O", 0.21, 0.5218, 0.6208], ["O", 0.672, 0.7203, 0.578], ["O", 0.914, 0.1329, 0.709], ["O", 0.6747, 0.2331, 0.4431], ["O", 0.8248, 0.3622, 0.8915], ["Ge", 0.225, 0.0477, 0.775], ["O", 0.2939, 0.1661, 0.7575], ["O", 0.633, 0.5922, 0.9029], ["O", 0.3299, 0.9317, 0.5265], ["Ge", 0.0932, 0.2858, 0.5736], ["O", 0.8346, 0.9786, 0.6616], ["O", 0.6267, 0.6284, 0.4296], ["Ge", 0.256, 0.3828, 0.6335], ["O", 0.9333, 0.9177, 0.5033], ["O", 0.1847, 0.8255, 0.6834], ["Ge", 0.7189, 0.258, 0.9014], ["O", 0.601, 0.9759, 0.6561], ["O", 0.6409, 0.4178, 0.7806], ["O", 0.7252, 0.1446, 0.6304], ["O", 0.7074, 0.8837, 0.5273], ["O", 0.4508, 0.3969, 0.8312], ["Ge", 0.7861, 0.1171, 0.8352], ["O", 0.9978, 0.3513, 0.7289], ["O", 0.7197, 0.2684, 0.9499], ["O", 0.132, 0.6235, 0.8835], ["O", 0.4894, 0.2601, 0.9611], ["O", 0.1892, 0.6509, 0.8025], ["Ge", 0.2191, 0.2642, 0.4981], ["O", 0.5965, 0.6041, 0.8279]]}, "structure_after_r2scan": {"lattice_angstrom": [[11.592, 0.0, 0.0], [0.0, 11.592, 0.0], [0.0, 0.0, 35.847]], "sites_fractional": [["Ge", 0.0175, 0.0036, 0.3968], ["Ge", 0.1906, 0.2265, 0.4077], ["Ge", 0.9708, 0.4655, 0.4105], ["Ge", 0.2641, 0.7769, 0.3987], ["Ge", 0.4202, 0.9986, 0.4254], ["Ge", 0.7567, 0.2761, 0.4063], ["Ge", 0.516, 0.5179, 0.4131], ["Ge", 0.6964, 0.7475, 0.4118], ["Ge", 0.1044, 0.3702, 0.3639], ["Sn", 0.3717, 0.1337, 0.3688], ["Ge", 0.1364, 0.8838, 0.3576], ["Sn", 0.3756, 0.6162, 0.3654], ["Ge", 0.627, 0.3897, 0.3673], ["Sn", 0.8581, 0.1206, 0.3647], ["Ge", 0.5979, 0.8841, 0.3662], ["Sn", 0.8692, 0.6396, 0.3728], ["Ge", 0.9931, 0.2466, 0.3227], ["Ge", 0.2561, 0.0074, 0.3212], ["Ge", 0.003, 0.7531, 0.3248], ["Ge", 0.2392, 0.4897, 0.3248], ["Ge", 0.5082, 0.2603, 0.3261], ["Ge", 0.7337, 0.9858, 0.3238], ["Ge", 0.5026, 0.7502, 0.3236], ["Ge", 0.7512, 0.5068, 0.3255], ["Ge", 0.125, 0.125, 0.2843], ["Ge", 0.375, 0.375, 0.2843], ["Ge", 0.125, 0.625, 0.2843], ["Ge", 0.375, 0.875, 0.2843], ["Ge", 0.625, 0.125, 0.2843], ["Ge", 0.875, 0.375, 0.2843], ["Ge", 0.625, 0.625, 0.2843], ["Ge", 0.875, 0.875, 0.2843], ["Ge", 0.0041, 0.9959, 0.2452], ["Ge", 0.2459, 0.2541, 0.2452], ["Ge", 0.0041, 0.4959, 0.2452], ["Ge", 0.2459, 0.7541, 0.2452], ["Ge", 0.5041, 0.9959, 0.2452], ["Ge", 0.7459, 0.2541, 0.2452], ["Ge", 0.5041, 0.4959, 0.2452], ["Ge", 0.7459, 0.7541, 0.2452], ["Ge", 0.125, 0.375, 0.2034], ["Sn", 0.375, 0.125, 0.2034], ["Ge", 0.125, 0.875, 0.2034], ["Sn", 0.375, 0.625, 0.2034], ["Ge", 0.625, 0.375, 0.2034], ["Sn", 0.875, 0.125, 0.2034], ["Ge", 0.625, 0.875, 0.2034], ["Sn", 0.875, 0.625, 0.2034], ["Ge", 0.0041, 0.2541, 0.1617], ["Ge", 0.2459, 0.9959, 0.1617], ["Ge", 0.0041, 0.7541, 0.1617], ["Ge", 0.2459, 0.4959, 0.1617], ["Ge", 0.5041, 0.2541, 0.1617], ["Ge", 0.7459, 0.9959, 0.1617], ["Ge", 0.5041, 0.7541, 0.1617], ["Ge", 0.7459, 0.4959, 0.1617], ["Ge", 0.125, 0.125, 0.1226], ["Ge", 0.375, 0.375, 0.1226], ["Ge", 0.125, 0.625, 0.1226], ["Ge", 0.375, 0.875, 0.1226], ["Ge", 0.625, 0.125, 0.1226], ["Ge", 0.875, 0.375, 0.1226], ["Ge", 0.625, 0.625, 0.1226], ["Ge", 0.875, 0.875, 0.1226], ["Ge", 0.008, 0.9969, 0.0846], ["Ge", 0.2503, 0.25, 0.081], ["Ge", 0.0033, 0.5026, 0.0827], ["Ge", 0.2443, 0.7508, 0.0827], ["Ge", 0.4971, 0.0035, 0.0833], ["Ge", 0.7493, 0.2521, 0.0852], ["Ge", 0.5019, 0.4888, 0.0804], ["Ge", 0.7541, 0.7478, 0.0845], ["Ge", 0.1198, 0.3747, 0.0421], ["Sn", 0.4038, 0.1525, 0.0353], ["Ge", 0.1354, 0.8898, 0.0426], ["Sn", 0.3702, 0.6211, 0.0383], ["Ge", 0.6368, 0.3644, 0.0404], ["Sn", 0.8814, 0.1275, 0.0434], ["Ge", 0.6274, 0.8723, 0.0494], ["Sn", 0.8999, 0.6522, 0.0375], ["Ge", 0.9768, 0.2784, 0.9999], ["Ge", 0.2905, 0.9809, 0.0039], ["Ge", 0.9893, 0.8286, 0.9935], ["Ge", 0.2262, 0.4982, 0.9982], ["Ge", 0.6074, 0.2168, 0.9867], ["Ge", 0.7499, 0.9862, 0.0092], ["Ge", 0.4969, 0.7756, 0.0064], ["Ge", 0.7793, 0.4896, 0.0094], ["O", 0.1746, 0.1208, 0.511], ["O", 0.1484, 0.5337, 0.5501], ["O", 0.1508, 0.694, 0.4191], ["O", 0.9706, 0.9077, 0.7043], ["O", 0.7552, 0.7706, 0.7228], ["Si", 0.1094, 0.5149, 0.9204], ["O", 0.1328, 0.4879, 0.7328], ["O", 0.3306, 0.6027, 0.8601], ["O", 0.3144, 0.3889, 0.9783], ["O", 0.7463, 0.0991, 0.8832], ["O", 0.5339, 0.6754, 0.7197], ["O", 0.8794, 0.3903, 0.9915], ["O", 0.2867, 0.7292, 0.5688], ["O", 0.4283, 0.4176, 0.9112], ["Ge", 0.27, 0.8218, 0.7122], ["O", 0.0494, 0.7214, 0.7416], ["O", 0.6965, 0.9083, 0.5958], ["O", 0.0769, 0.8074, 0.5458], ["O", 0.9386, 0.7038, 0.6766], ["Si", 0.0256, 0.7823, 0.7009], ["O", 0.7173, 0.2489, 0.7372], ["Ge", 0.424, 0.5805, 0.7296], ["O", 0.2491, 0.8882, 0.7545], ["O", 0.3637, 0.3684, 0.6296], ["Ge", 0.1946, 0.5563, 0.8446], ["Ge", 0.3923, 0.2024, 0.7297], ["O", 0.5757, 0.2504, 0.8807], ["O", 0.9935, 0.4095, 0.5862], ["O", 0.1792, 0.2647, 0.5997], ["Si", 0.4338, 0.3888, 0.9552], ["Si", 0.9577, 0.954, 0.8043], ["Si", 0.6294, 0.2522, 0.7727], ["O", 0.0803, 0.3157, 0.5243], ["Ge", 0.7627, 0.9051, 0.4893], ["O", 0.8671, 0.3638, 0.4268], ["O", 0.5138, 0.492, 0.9727], ["O", 0.6339, 0.0635, 0.9862], ["O", 0.409, 0.5306, 0.7746], ["O", 0.3284, 0.323, 0.5118], ["O", 0.5538, 0.02, 0.4478], ["O", 0.9956, 0.2318, 0.953], ["Si", 0.5818, 0.2582, 0.5403], ["O", 0.625, 0.767, 0.7873], ["Si", 0.9751, 0.7744, 0.5763], ["O", 0.9913, 0.7117, 0.4758], ["Ge", 0.84, 0.2483, 0.7112], ["Si", 0.6332, 0.1177, 0.4682], ["O", 0.0534, 0.2499, 0.8793], ["Ge", 0.1884, 0.3136, 0.8745], ["O", 0.3673, 0.8538, 0.4271], ["O", 0.1528, 0.953, 0.8931], ["O", 0.2878, 0.6684, 0.7306], ["Ge", 0.3372, 0.7455, 0.8776], ["O", 0.1442, 0.9066, 0.4687], ["Ge", 0.2137, 0.86, 0.561], ["O", 0.7426, 0.8019, 0.4548], ["O", 0.2315, 0.6461, 0.4892], ["O", 0.5874, 0.333, 0.6453], ["O", 0.8586, 0.906, 0.9829], ["O", 0.9971, 0.1362, 0.5769], ["O", 0.3956, 0.877, 0.9913], ["O", 0.5821, 0.1606, 0.5078], ["O", 0.4957, 0.2198, 0.5752], ["Ge", 0.5961, 0.6706, 0.8652], ["O", 0.6633, 0.9729, 0.8233], ["O", 0.696, 0.2743, 0.5678], ["O", 0.7099, 0.7198, 0.6467], ["O", 0.2575, 0.8189, 0.8443], ["O", 0.3863, 0.8572, 0.6855], ["Si", 0.9166, 0.0091, 0.6791], ["Ge", 0.4777, 0.4366, 0.6509], ["O", 0.3974, 0.5478, 0.5308], ["O", 0.277, 0.7842, 0.9211], ["O", 0.5571, 0.9194, 0.73], ["Ge", 0.6607, 0.6123, 0.6161], ["Ge", 0.2655, 0.617, 0.5361], ["O", 0.4329, 0.0814, 0.6972], ["O", 0.2222, 0.9847, 0.9597], ["O", 0.8918, 0.0658, 0.8215], ["O", 0.8107, 0.3028, 0.6661], ["Ge", 0.4424, 0.3147, 0.876], ["O", 0.9772, 0.4733, 0.6651], ["Ge", 0.6111, 0.2362, 0.6082], ["Ge", 0.6065, 0.5938, 0.951], ["O", 0.7513, 0.0479, 0.4752], ["O", 0.4458, 0.4603, 0.4534], ["O", 0.9816, 0.4596, 0.922], ["Si", 0.1662, 0.9242, 0.8492], ["Ge", 0.2389, 0.0018, 0.4907], ["Ge", 0.6155, 0.7866, 0.74], ["O", 0.9473, 0.9073, 0.4278], ["O", 0.7679, 0.5023, 0.6164], ["O", 0.7206, 0.7524, 0.8561], ["O", 0.8461, 0.7619, 0.5608], ["O", 0.1835, 0.4088, 0.8358], ["O", 0.5138, 0.1814, 0.7646], ["Ge", 0.1099, 0.6312, 0.4613], ["O", 0.0149, 0.0598, 0.6506], ["Ge", 0.0456, 0.0186, 0.6049], ["Si", 0.7142, 0.8073, 0.5654], ["O", 0.5624, 0.7318, 0.9637], ["Ge", 0.8284, 0.45, 0.6583], ["O", 0.1979, 0.4091, 0.9125], ["O", 0.0076, 0.6491, 0.5946], ["Ge", 0.7919, 0.6837, 0.6857], ["Si", 0.6852, 0.9787, 0.6344], ["Si", 0.4869, 0.9576, 0.6924], ["Ge", 0.429, 0.4315, 0.5012], ["Ge", 0.9587, 0.3128, 0.9128], ["O", 0.3147, 0.2306, 0.8767], ["Ge", 0.5123, 0.4678, 0.805], ["O", 0.6977, 0.2108, 0.8103], ["O", 0.9709, 0.8856, 0.604], ["O", 0.1873, 0.969, 0.5942], ["O", 0.1484, 0.5673, 0.9609], ["O", 0.1007, 0.1094, 0.421], ["O", 0.7648, 0.536, 0.6936], ["Ge", 0.7245, 0.838, 0.8159], ["Si", 0.1795, 0.884, 0.9315], ["Ge", 0.1502, 0.6184, 0.7547], ["O", 0.5573, 0.3803, 0.5198], ["Si", 0.0744, 0.5269, 0.5889], ["O", 0.0391, 0.889, 0.8346], ["Ge", 0.0553, 0.4036, 0.7007], ["O", 0.1628, 0.3268, 0.6772], ["O", 0.0531, 0.495, 0.4513], ["O", 0.4854, 0.77, 0.8749], ["O", 0.2155, 0.0264, 0.8225], ["O", 0.8584, 0.8578, 0.794], ["Ge", 0.0016, 0.861, 0.4711], ["O", 0.0418, 0.0, 0.771], ["O", 0.0654, 0.8221, 0.9503], ["O", 0.4251, 0.4754, 0.6954], ["O", 0.7418, 0.5591, 0.9671], ["O", 0.196, 0.3005, 0.4504], ["O", 0.5242, 0.5614, 0.6282], ["O", 0.332, 0.0668, 0.4596], ["O", 0.1684, 0.5075, 0.6222], ["O", 0.6408, 0.6908, 0.5752], ["O", 0.8821, 0.107, 0.7084], ["O", 0.6613, 0.2291, 0.4422], ["O", 0.8244, 0.3181, 0.891], ["Ge", 0.1934, 0.022, 0.7736], ["O", 0.2581, 0.1343, 0.7515], ["O", 0.6164, 0.5802, 0.9032], ["O", 0.3001, 0.9197, 0.5262], ["Ge", 0.057, 0.2765, 0.571], ["O", 0.8024, 0.9611, 0.6583], ["O", 0.612, 0.6285, 0.4277], ["Ge", 0.2156, 0.3677, 0.6333], ["O", 0.9067, 0.9133, 0.5043], ["O", 0.154, 0.7959, 0.6823], ["Ge", 0.7076, 0.2304, 0.9037], ["O", 0.572, 0.9384, 0.657], ["O", 0.6081, 0.392, 0.7776], ["O", 0.6735, 0.1158, 0.6273], ["O", 0.674, 0.8624, 0.5258], ["O", 0.4305, 0.3771, 0.8324], ["Ge", 0.7489, 0.0917, 0.8343], ["O", 0.9585, 0.3268, 0.7286], ["O", 0.7128, 0.2503, 0.9517], ["O", 0.1122, 0.601, 0.8838], ["O", 0.4846, 0.2589, 0.9598], ["O", 0.154, 0.6227, 0.8024], ["Ge", 0.1964, 0.2647, 0.4978], ["O", 0.5866, 0.5732, 0.8285]]}, "definitions": "The barrier for holes is the channel's valence edge less the insulator's, and that for electrons is the insulator's conduction edge less the channel's. By our own rule, the glass's valence edge passes over one filled level for every 20 anions, which in oxides usually puts it 0.2 to 0.7 eV under the highest, and with nitrogen can put it further. Its conduction edge passes over up to as many empty levels that are spread over fewer than ten atoms.", "notes_on_the_results": {"caveats": ["The channel has next to no gap in this calculation, and any that the real one has would lower the barrier for electrons."]}, "run_times": ["r²SCAN and HSE06 on the channel's crystal in our DFT code (8 atoms): 55 s on 16 vCPUs (Intel Xeon).", "melt, quench and vibrations of the glass with PET-MAD, 6 runs (111 atoms): 1,515 to 1,641 s each on 4 vCPUs (AMD EPYC).", "r²SCAN relaxation of the glass in our DFT code, 6 runs (111 atoms): 100 to 684 s each on 16 vCPUs (AMD EPYC).", "levels of the glass in our DFT code, once with HSE06 and twice with dielectric-dependent PBE0, 6 runs (111 atoms): 326 to 715 s each on 16 vCPUs (AMD EPYC, Intel Xeon).", "melt and quench of the insulator on the channel with PET-MAD, 10 runs (254 atoms): 689 to 1,844 s each on 16 vCPUs (AMD EPYC, Intel Xeon).", "r²SCAN relaxation of the stack in our DFT code, 10 runs (254 atoms): 304 to 1,324 s each on 16 vCPUs (AMD EPYC, Intel Xeon)."]}